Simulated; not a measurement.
{"formula": "BaSrB12", "space_group": "Fm-3m", "property": "plasma frequency and Fermi velocity", "method": {"name": "r²SCAN", "program": "The DFT code and BoltzTraP2 26.3.1", "known_error": "In our tests on 28 metals, its plasma frequencies missed the measured ones by 13% in the median and were mostly too high, most of all in the magnets Fe and FeSn, at 1.7 and 2.6 times the measured."}, "caution": "Some of these results are doubtful; see the notes after them.", "values": {"plasma_frequency_eV": null, "rms_fermi_velocity_1e5_m_per_s": null, "resistivity_times_mean_free_path_1e-16_ohm_m2": null}, "structure": {"cell": {"a": 8.459}, "sites": [["Ba", "4a", 0, 0, 0], ["Sr", "4b", 0.5, 0.5, 0.5], ["B", "48g", 0.1023, 0.25, 0.25]], "relaxed_in": "r²SCAN", "starting_structure": "a calculated one from the Alexandria database"}, "ground_state": {"method": "r²SCAN", "program": "dft", "energy_above_hull_meV_per_atom": 4, "magnetic_order": "none"}, "notes_on_the_results": {"notes": ["BoltzTraP2 interpolated the bands from 328 irreducible k-points. The sums over the Fermi surface are at 300 K, without spin–orbit coupling. The plasma frequency is Drude's, unscreened. All electrons are taken to have one mean free path λ, which isn't calculated. Correlations that make electrons heavier are left out. The figures below failed a check, so they are only a guide, and aren't given as values.", "The plasma frequency is 0.29 eV in all directions. The root-mean-square velocity is 2.39 × 10⁵ m/s. On their own k-mesh, these sums have 0.006 states per eV and atom at the Fermi level.", "The resistivity times λ is 1500 × 10⁻¹⁶ Ω m² in all directions. A product of over 999 isn't given as a value, since it is only rough, and the k-mesh's noise can make it far too low.", "With under 0.02 states per eV and atom at the Fermi level the sums are unsure, since the k-meshes may miss or misjudge such small pockets of carriers. The valence and conduction bands overlap by next to nothing, if at all, so the number of carriers depends strongly on the temperature.", "The remaining notes are on the crystal's structure and ground state.", "The ground state's bands, in r²SCAN, touch or overlap only slightly, and that functional can close a real gap."]}, "run_times": {"this_property": ["r²SCAN single point with band energies, 2 runs (14 atoms, 6×6×6 k-mesh): 9 s (bands at 29 k-points) and 9 s (bands at 56 k-points) on 4 vCPUs (AMD EPYC).", "r²SCAN single point with band energies, 5 runs (14 atoms, 6×6×6 k-mesh): from 6 s (bands at 145 k-points) to 8 s (bands at 320 k-points) on 16 vCPUs (AMD EPYC), summing to 36 s.", "BoltzTraP2, band interpolation and Boltzmann transport, 4 runs (14 atoms, 4 bands): from 5 s (29 irreducible k-points) to 7 s (328 irreducible k-points) on 4 vCPUs (AMD EPYC), summing to 22 s.", "Together these used 12 vCPU-minutes."]}}